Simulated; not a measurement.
{"title": "Selective deposition: a molecule's loss from a full layer of Hthd [2,2,6,6-tetramethyl-3,5-heptanedione (enol)] on amorphous SiO₂ with 4.1 OH per nm², by H₂O [water]", "notation": "A star marks what is bound to the surface. Where an atom or a bond is called the face's, it may be the layer's.", "scope": "Only a few sorts of loss were searched, and “the by-product” is whatever leaves the layer. No other isomer of what leaves was searched.", "series": [{"series": "Selective deposition: a molecule's loss from a layer of Hthd [2,2,6,6-tetramethyl-3,5-heptanedione (enol)] on each surface, by H₂O [water]", "what_changes": "the surface"}, {"series": "Selective deposition: a molecule's loss from a layer of each inhibitor on amorphous SiO₂ with 4.1 OH per nm², by H₂O [water]", "what_changes": "the inhibitor"}, {"series": "Selective deposition: a molecule's loss from a layer of Hthd [2,2,6,6-tetramethyl-3,5-heptanedione (enol)] on amorphous SiO₂ with 4.1 OH per nm², by each co-reactant", "what_changes": "the co-reactant"}], "method": {"slab": "The slab was cut from a glass that the learned potential PET-MAD-S 1.6 quenched from the melt, and that r²SCAN+rVV10 relaxed to zero stress. Its lower part is held, and the cut bonds there are capped with H or OH. That potential chose which silanols to condense, and annealed the top, and r²SCAN+rVV10 then chose among several forms. It carries a layer of C₁₁H₁₉O₂ from Hthd, held by O–Si bonds, in place of some of the face's OH (Hthd + OH* → C₁₁H₁₉O₂* + H₂O), with 2 in the cell, or 1.4 per nm². Learned potentials proposed that packing, and it's full by our own criterion. For each sort of loss up to three molecules were tried, from the half that the potential finds better held (or the nearest pairs, for a disulfide), and the easiest is given. A weaker one may go sooner, and the last ones later. For this record DFT relaxed all but the 34 held atoms of the slab's 161 (Si₂₉C₂₂H₄₈O₆₂), in a periodic cell of 12.05 by 12.04 Å at 91° (1.45 nm²) that is 30 Å high.", "dft": "Plane-wave PAW DFT in our DFT code, with a cutoff of 540 eV (around which the plane waves fade out), the Γ point alone, Gaussian smearing of 0.01 eV and a dipole correction. Each gas is one molecule in a box, at the same cutoff. Structures were converged on r²SCAN+rVV10's own forces, to 0.03 eV/Å unless a doubt says otherwise, by our optimiser, in which a learned potential only chooses the next point. Each energy is then a single point with a search for lower electronic states, magnetic ones included. The values in HSE06-D3(BJ), optB88-vdW, rev-vdW-DF2 and ωB97M-V are such single points on r²SCAN+rVV10's structures, and not those methods' own minima or saddles. VASP 6.6.1 repeated r²SCAN+rVV10's single points, with its own PAW datasets and a cutoff of 600 eV.", "search_for_poses": "The bound state is the lowest unreacted one that the searches for reactions met, so only places near the reacting sites were tried.", "search_for_reactions": "The sorts of reaction were chosen by rule, from the molecule's groups and the face's sites. Each was searched with the potential PET-MAD (PET-MAD-S 1.6, learned from r²SCAN without spin), with D3(BJ) added, from many docked starts at a few sites of each kind, by climbing from half-made bonds and by driving them. DFT followed the likeliest paths of the likeliest sorts, going by their tops and by how firmly their products are held. A product is its own path's, and a lower one may lie at another site. A saddle has a negative curvature in DFT, and was followed down on both sides. No barrier was searched for between the gas, the bound state and a path's own start. A lower path, or another reaction altogether, may exist.", "warnings": "The optimiser's points go through the program's interface for dynamics, which can warn of a trajectory's energy whenever the search jumps to an unrelated structure. A real change of electronic state at a given structure shows against its single point, and is then listed as a doubt.", "states": "All of these are r²SCAN+rVV10's, unless a key names another method. An atom's number is its place in the cell, and a bonded neighbour is any atom within about 1.3 times the sum of the covalent radii, which at a saddle can be a mere contact. Energies count from the surface before the step, with any arriving gas far away. An imaginary wavenumber is from DFT's curvature along a direction that the optimiser's model gave, so its size is a lower limit. A slab's gap and edges are those of the whole thin slab at its k-points, surface states and underside included, so they aren't the material's own. Where a molecule has no bound empty level, its LUMO is a state of its box. The dipole is the whole cell's, and is positive where its positive end is on top. Lists of vibrations hold the other atoms still, and so can give a smaller imaginary one. Positions are those of the molecule and the atoms that hold it, with the vacuum along +z."}, "known_errors": ["This method's transition states missed our check against measurements: r²SCAN+rVV10 put 18 of 19, mostly of small molecules on silicon and metals, lower against the gas than experiments do, and was off by 0.38 eV on average (76% of their mean size, or 3.7 decades in a rate at 250 °C), and rev-vdW-DF2 by 0.30 eV (59%). A second check judged r²SCAN+rVV10's mean errors by pass marks that we fixed beforehand. Its measurements are mostly of small molecules, and its desorptions mostly of weakly bound ones, near 200 K. The 55 free-energy barriers to desorption from metals were 22% off, mostly too high, which passes, but is no better than guessing one value for all (rev-vdW-DF2 was 30% off, mostly too low, and misses). Without Au and Ag r²SCAN+rVV10's error is 32%, which would miss. The 31 on bare oxides and graphite were 18% off, which passes (rev-vdW-DF2 was 29% off, and misses). The 20 prefactors of desorption were 1.5 decades off, mostly too high, which only just passes, but is no better than guessing one value for all. The 16 free-energy barriers to a first reaction on metals were 26% off, mostly too low, which misses (rev-vdW-DF2 was 26% off, mostly too low, and misses). The 14 free-energy barriers to a layer's decomposition on metals were 51% off, mostly too high, which misses, and is no better than guessing one value for all (rev-vdW-DF2 was 50% off, and misses). The worst was four times too high, in a perfect layer that left its fragments no free site, and 3 more layers gave no value. The 10 chances that a precursor reacts at a collision were 4.2 decades off, too high in 8, which misses, and is no better than guessing one value for all (rev-vdW-DF2 was 4.0 decades off, too high in 8, and misses). About half of those references are our estimates from the dose that saturates a face, whereas the calculation is for its best site. The 12 chances that H₂ or CH₄ reacts at a collision with a metal were 1.6 decades off, too high in 12, which passes (rev-vdW-DF2 was 1.0 decades off, too high in 10, and passes). The 43 full layers' densities were 27% off, which misses. On metals the outcome was right for 42 of 43 molecules that react on heating, and 18 of 27 that leave whole, which misses. Another 5 of its slowest cases hadn't ended. No rate was checked for a precursor of Mo, Ru or Hf, on a native oxide, or for any precursor on a layer.", "Outside the rates, energies are electronic ones, extrapolated to no smearing, with no zero-point, thermal or entropy terms and no spin–orbit coupling. They hold for this slab and coverage, and the slab's size wasn't varied for this case.", "The layer is one small, perfect patch, and its neighbours' rearranging adds noise to every energy. A molecule beside a gap, a step or an earlier loss may go much sooner. One that has made further bonds to the face or to its neighbours, which this layer leaves out, may go much later.", "These are calculated steps on ideal slabs, and no forecast of whether or where a film grows, even where the methods agree. A rule that we built on such steps called 22 of 50 published cases of selective deposition rightly (44%), where always saying “no selectivity” gets 25.", "The SiO₂ slab isn't in its lowest form. The values here count from the slab as it was prepared, unless they say otherwise."], "doubts": ["This is one patch of 1.5 nm² of one glass, whose sites differ from each other and from other patches'. It has strained small rings, and hollows about 5 Å deep.", "Some of these results are doubtful; see the notes after them."], "binding": {"reference": "The binding counts from another form of the surface, 0.25 eV below the prepared one in r²SCAN+rVV10, which was met in this search, so that the surface's own rearrangement isn't taken for binding. “The surface alone” below is that form, whose levels and dipole can differ from the prepared one's.", "value": {"quantity": "adsorption energy, which is negative where it binds. With its sign turned it's the barrier to desorption, if none lies in the way of adsorption", "eV": {"r²SCAN+rVV10": -0.5, "HSE06-D3(BJ)": -0.37, "optB88-vdW": -0.47, "rev-vdW-DF2": -0.4, "ωB97M-V": -0.44, "r²SCAN+rVV10 in VASP": -0.51}, "agreement": "The slab's 5 methods with dispersion agree on the sign, and span 0.13 eV, or 26% of r²SCAN+rVV10's value."}, "held_by": "2 hydrogen bonds between its H and the face's O", "shortest_distances_Å": {"its H to the face's O": 2.04}, "states": {"the surface alone": {"bonded_neighbours_Å": {"O94": "H95 0.97, Si74 1.61", "O106": "C105 1.24"}, "bader_charges_e": {"O94": -1.46, "O106": -1.24}, "gap_eV": {"r²SCAN+rVV10": 3.72, "HSE06-D3(BJ)": 4.64}, "band_edges_from_the_vacuum_eV": {"r²SCAN+rVV10": {"highest_filled": -5.99, "lowest_empty": -2.27}, "HSE06-D3(BJ)": {"highest_filled": -6.5, "lowest_empty": -1.86}}, "dipole_e_Å": 0.51}, "the free molecule": {"bonded_neighbours_Å": {"O162": "H163 0.96, H164 0.96", "H163": "O162 0.96", "H164": "O162 0.96"}, "bader_charges_e": {"O162": -1.13, "H163": 0.57, "H164": 0.57}, "homo_lumo_gap_eV": {"r²SCAN+rVV10": 7.22, "HSE06-D3(BJ)": 7.97}}, "the bound molecule": {"bonded_neighbours_Å": {"O94": "H95 0.97, Si74 1.62", "O106": "C105 1.25", "O162": "H163 0.97, H164 0.97", "H163": "O162 0.97", "H164": "O162 0.97"}, "bader_charges_e": {"O94": -1.46, "O106": -1.24, "O162": -1.18, "H163": 0.58, "H164": 0.59, "sum over the atoms from the gas": -0.01}, "gap_eV": {"r²SCAN+rVV10": 3.78, "HSE06-D3(BJ)": 4.69}, "dipole_e_Å": 0.44}}, "vibrations": {"method": "r²SCAN+rVV10, harmonic, with imaginary wavenumbers written as negative", "moving_atoms": "H2O2", "zero_point_energy_less_the_reactants_eV": 0.08, "wavenumbers_per_cm": [3790, 3699, 1668, 1037, 490, 435, 381, 303, 253, 159, 134, 98]}, "positions_Å": "Si74 7.34 1.98 14.82; O94 7.23 2.88 16.16; H95 7.92 3.56 16.25; C105 8.44 5.22 18.13; O106 9.20 4.82 17.23; O162 9.61 1.98 17.87; H163 8.79 1.76 17.41; H164 9.75 2.90 17.62"}, "reactions": [{"sort": "the group's replacement by the co-reactant", "equation": "C₁₁H₁₉O₂* + H₂O → Hthd + OH*", "reacting_bonds": {"where_the_path's_search_began": "at a Si atom bonded to five O, for the first molecule that was tried", "bonds_to_form": ["H163–O138", "O162–Si71"], "bonds_to_break": ["O162–H163", "O135–Si71", "O138–Si71"]}, "outcome": "Two saddles were found on the path.", "doubts": ["Some of these results are doubtful; see the notes after them."], "reference": "Its energies count from another form of the surface, 0.25 eV below the prepared one in r²SCAN+rVV10.", "values": [{"quantity": "barrier, from the bound molecule to the highest saddle", "eV": {"r²SCAN+rVV10": 1.23, "HSE06-D3(BJ)": 1.24, "optB88-vdW": 1.21, "rev-vdW-DF2": 1.16, "ωB97M-V": 1.36, "r²SCAN+rVV10 in VASP": 1.22}, "agreement": "The slab's 5 methods with dispersion span 0.20 eV, or 16% of r²SCAN+rVV10's value."}, {"quantity": "energy of the highest saddle, from the reactants apart", "eV": {"r²SCAN+rVV10": 0.72, "HSE06-D3(BJ)": 0.88, "optB88-vdW": 0.75, "rev-vdW-DF2": 0.76, "ωB97M-V": 0.92, "r²SCAN+rVV10 in VASP": 0.71}, "agreement": "The slab's 5 methods with dispersion agree on the sign, and span 0.20 eV, or 28% of r²SCAN+rVV10's value."}, {"quantity": "reaction energy with all the products on the surface, from the reactants apart", "eV": {"r²SCAN+rVV10": -0.35, "HSE06-D3(BJ)": -0.22, "optB88-vdW": -0.29, "rev-vdW-DF2": -0.24, "ωB97M-V": -0.24, "r²SCAN+rVV10 in VASP": -0.37}, "agreement": "The slab's 5 methods with dispersion agree on the sign, and span 0.13 eV, or 37% of r²SCAN+rVV10's value."}, {"quantity": "reaction energy with the by-product in the gas, from the reactants apart", "eV": {"r²SCAN+rVV10": 0.34, "HSE06-D3(BJ)": 0.48, "optB88-vdW": 0.72, "rev-vdW-DF2": 0.3, "ωB97M-V": 0.57, "r²SCAN+rVV10 in VASP": 0.35}, "agreement": "The slab's 5 methods with dispersion agree on the sign, and span 0.42 eV, or 124% of r²SCAN+rVV10's value."}, {"quantity": "desorption energy of the by-product, which includes the surface's relaxation afterwards, with no barrier searched for", "eV": {"r²SCAN+rVV10": 0.69, "HSE06-D3(BJ)": 0.69, "optB88-vdW": 1.01, "rev-vdW-DF2": 0.54, "ωB97M-V": 0.81, "r²SCAN+rVV10 in VASP": 0.71}, "agreement": "The slab's 5 methods with dispersion agree on the sign, and span 0.47 eV, or 68% of r²SCAN+rVV10's value."}], "states": [{"state": "the path's start", "is": "a minimum", "energy_eV": -0.5, "lengths_Å": {"H163–O138": 2.78, "O162–Si71": 3.58, "O162–H163": 0.97, "O135–Si71": 1.71, "O138–Si71": 1.88}, "bonded_neighbours_Å": {"Si71": "O78 1.65, O66 1.66, O65 1.67, O135 1.71, O138 1.88", "O135": "C134 1.30, Si71 1.71", "O138": "C137 1.28, Si71 1.88", "O162": "H163 0.97, H164 0.97", "H163": "O162 0.97"}, "bader_charges_e": {"Si71": 3.37, "O135": -1.39, "O138": -1.33, "O162": -1.18, "H163": 0.58, "sum over the atoms from the gas": -0.01}, "gap_eV": {"r²SCAN+rVV10": 3.78, "HSE06-D3(BJ)": 4.69}, "dipole_e_Å": 0.44}, {"state": "saddle 1", "is": "a saddle", "energy_eV": -0.36, "lengths_Å": {"H163–O138": 2.95, "O162–Si71": 2.62, "O162–H163": 0.97, "O135–Si71": 1.77, "O138–Si71": 1.81}, "angles_deg": {"O162–H163–O138": 78, "Si71–O138–H163": 73, "H163–O162–Si71": 101, "O135–Si71–O162": 70, "O138–Si71–O162": 80}, "imaginary_wavenumber_per_cm": 48, "bonded_neighbours_Å": {"Si71": "O66 1.67, O78 1.68, O65 1.68, O135 1.77, O138 1.81", "O135": "C134 1.29, Si71 1.77", "O138": "C137 1.28, Si71 1.81", "O162": "H163 0.97, H164 0.97", "H163": "O162 0.97"}, "bader_charges_e": {"Si71": 3.36, "O135": -1.36, "O138": -1.35, "O162": -1.2, "H163": 0.59}, "gap_eV": {"r²SCAN+rVV10": 3.7, "HSE06-D3(BJ)": 4.61}, "dipole_e_Å": 0.6}, {"state": "intermediate 1", "is": "a minimum", "energy_eV": -0.4, "lengths_Å": {"H163–O138": 2.68, "O162–Si71": 2.1, "O162–H163": 0.97, "O135–Si71": 1.83, "O138–Si71": 1.8}}, {"state": "saddle 2", "is": "a saddle", "energy_eV": 0.72, "lengths_Å": {"H163–O138": 1.3, "O162–Si71": 1.86, "O162–H163": 1.12, "O135–Si71": 1.8, "O138–Si71": 2.67}, "angles_deg": {"O162–H163–O138": 160, "Si71–O138–H163": 52, "H163–O162–Si71": 88, "O135–Si71–O162": 78, "O138–Si71–O162": 60}, "imaginary_wavenumber_per_cm": 350, "bonded_neighbours_Å": {"Si71": "O65 1.63, O66 1.69, O78 1.70, O135 1.80, O162 1.86", "O135": "C134 1.29, Si71 1.80", "O138": "C137 1.28", "O162": "H164 0.98, H163 1.12, Si71 1.86", "H163": "O162 1.12"}, "bader_charges_e": {"Si71": 3.35, "O135": -1.36, "O138": -1.24, "O162": -1.34, "H163": 0.64}, "gap_eV": {"r²SCAN+rVV10": 3.59, "HSE06-D3(BJ)": 4.45}, "dipole_e_Å": 0.42}, {"state": "the path's end", "is": "a minimum", "energy_eV": -0.35, "lengths_Å": {"H163–O138": 1.03, "O162–Si71": 1.62, "O162–H163": 2.73, "O135–Si71": 3.42, "O138–Si71": 3.93}, "bonded_neighbours_Å": {"Si71": "O78 1.61, O162 1.62, O65 1.62, O66 1.64", "O135": "C134 1.25", "O138": "H163 1.03, C137 1.32", "O162": "H164 0.96, Si71 1.62", "H163": "O138 1.03"}, "bader_charges_e": {"Si71": 3.36, "O135": -1.2, "O138": -1.2, "O162": -1.43, "H163": 0.64}, "gap_eV": {"r²SCAN+rVV10": 3.04, "HSE06-D3(BJ)": 3.92}, "dipole_e_Å": 0.29}, {"state": "the surface after the step", "is": "a minimum", "lengths_Å": {"O162–Si71": 1.62}, "bonded_neighbours_Å": {"Si71": "O78 1.61, O162 1.62, O65 1.62, O66 1.64", "O162": "H164 0.96, Si71 1.62"}, "bader_charges_e": {"Si71": 3.35, "O162": -1.43}, "gap_eV": {"r²SCAN+rVV10": 3.84, "HSE06-D3(BJ)": 4.76}, "band_edges_from_the_vacuum_eV": {"r²SCAN+rVV10": {"highest_filled": -6.34, "lowest_empty": -2.51}, "HSE06-D3(BJ)": {"highest_filled": -6.86, "lowest_empty": -2.11}}, "dipole_e_Å": 0.01}, {"state": "the leaving gas", "is": "a molecule of C₁₁H₂₀O₂", "lengths_Å": {"H163–O138": 1.03}, "bonded_neighbours_Å": {"O135": "C134 1.25", "O138": "H163 1.03, C137 1.32", "H163": "O138 1.03"}, "bader_charges_e": {"O135": -1.2, "O138": -1.2, "H163": 0.65}, "homo_lumo_gap_eV": {"r²SCAN+rVV10": 4.04, "HSE06-D3(BJ)": 4.93}}], "vibrations_at_its_top": {"method": "r²SCAN+rVV10, harmonic, with imaginary wavenumbers written as negative", "moving_atoms": "C11H22O4Si", "zero_point_energy_less_the_reactants_eV": 0.03, "wavenumbers_per_cm": [3614, 3436, 3227, 3152, 3137, 3116, 3115, 3114, 3110, 3110, 3103, 3092, 3089, 3083, 3077, 3044, 3033, 3023, 3016, 3011, 3009, 1798, 1607, 1549, 1543, 1517, 1514, 1497, 1495, 1489, 1486, 1483, 1480, 1479, 1475, 1465, 1462, 1424, 1415, 1412, 1387, 1379, 1373, 1371, 1300, 1264, 1244, 1237, 1209, 1198, 1192, 1156, 1120, 1048, 1043, 1031, 1025, 967, 964, 957, 956, 948, 937, 935, 927, 919, 879, 851, 825, 810, 760, 750, 734, 729, 667, 642, 610, 602, 560, 522, 493, 475, 470, 418, 395, 384, 377, 368, 363, 333, 314, 311, 292, 277, 274, 266, 258, 252, 236, 234, 213, 203, 192, 145, 124, 122, 90, 77, 70, 66, 63, 50, 25, -357]}, "positions_Å": {"saddle 2": "O65 10.77 1.85 13.48; O66 10.60 -0.81 13.93; Si71 10.42 0.72 14.61; O78 8.73 0.76 14.52; C130 14.52 1.86 15.56; C131 13.90 1.11 16.74; C132 13.32 2.17 17.71; C133 14.98 0.30 17.47; C134 12.68 0.28 16.35; O135 12.10 0.66 15.27; C136 12.25 -0.74 17.20; C137 10.95 -1.24 17.36; O138 9.92 -0.68 16.83; C139 10.64 -2.38 18.32; C140 9.54 -3.25 17.70; C141 10.09 -1.72 19.60; C142 11.86 -3.23 18.67; H143 15.04 1.19 14.88; H144 15.26 2.56 15.95; H145 13.77 2.42 15.01; H146 12.85 1.71 18.58; H147 12.59 2.80 17.20; H148 14.14 2.81 18.06; H149 15.29 -0.57 16.89; H150 14.65 -0.03 18.46; H151 15.86 0.93 17.61; H152 12.99 -1.12 17.89; H153 9.89 -3.71 16.77; H154 9.28 -4.05 18.40; H155 8.65 -2.67 17.48; H156 9.81 -2.50 20.32; H157 10.84 -1.08 20.07; H158 9.20 -1.12 19.38; H159 12.33 -3.64 17.77; H160 11.53 -4.07 19.29; H161 12.60 -2.68 19.24; O162 10.23 1.60 16.24; H163 10.07 0.60 16.71; H164 9.37 2.06 16.31", "the surface after the step": "O65 10.78 1.80 13.40; O66 10.57 -0.83 13.88; Si71 10.32 0.68 14.48; O78 8.77 1.01 14.77; O162 11.24 0.77 15.80; H164 11.31 1.62 16.24"}, "notes_on_the_results": {"doubts": ["The search met a form of the surface 0.25 eV below the one that it began from, and energies count from the lower. A state that doesn't share that form may be too high by about as much."]}}], "rates": {"about": "Rates are by transition-state theory, from each named method's energies on r²SCAN+rVV10's structures, with a value for each temperature. The spread is the range of the methods' logarithms. rev-vdW-DF2 and optB88-vdW are close kin, so their agreement shows little. Gases are ideal, with their translation, rigid rotation, symmetry number and spin. Calculated vibrations are r²SCAN+rVV10's harmonic ones, of the whole molecule and of the surface's light atoms that it engages. A small imaginary one counts as real, and any under 50 cm⁻¹ is raised to that. Every site is taken to cover 0.2 nm², to match the calculated one, to ignore its neighbours and to trap each molecule that strikes it while it's empty. Desorption follows from that by detailed balance. “At once” marks a constant over kT/h, about 10¹³ s⁻¹, where this theory fails and no spread is given. A reaction's rate is how fast an unreacted site is converted for good, if that were its only reaction. A layer's group that leaves as a molecule counts as lost only once it's in the gas. The rate includes the wait for a molecule, so it can't exceed the collisions, and methods that all reach that limit may still differ on the barrier. Tunnelling, other conformers and a weakly bound molecule's free gliding are left out, so the spread isn't the whole error. These are single steps on an ideal face, and not rates of growth.", "celsius": [150, 250, 350, 450], "gas_pressure_Pa": 10, "log10_collisions_with_a_site_per_second": [4.8, 4.7, 4.7, 4.7], "the_whole_molecule": {"vibrations": "calculated", "entropy_of_adsorption_J_per_mol_K_at_250_C_and_1_bar": -131, "desorption": {"log10_prefactor_per_second_at_250_C": 15.4, "arrhenius_activation_energy_eV_at_250_C": {"r²SCAN+rVV10": 0.39, "rev-vdW-DF2": 0.28, "optB88-vdW": 0.35, "HSE06-D3(BJ)": 0.25, "ωB97M-V": 0.33}, "log10_rate_constant_per_second": {"r²SCAN+rVV10": [10.7, 11.6, 12.2, 12.6], "rev-vdW-DF2": [12.0, 12.7, 13.1, "at once"], "optB88-vdW": [11.2, 12.0, 12.5, 12.9], "HSE06-D3(BJ)": [12.4, 12.9, "at once", "at once"], "ωB97M-V": [11.4, 12.2, 12.7, 13.0], "spread": [1.7, 1.3, null, null]}}, "log10_share_of_sites_taken_if_it_did_not_react": {"r²SCAN+rVV10": [-5.9, -6.9, -7.5, -7.9], "rev-vdW-DF2": [-7.2, -7.9, -8.4, -8.7], "optB88-vdW": [-6.4, -7.2, -7.8, -8.2], "HSE06-D3(BJ)": [-7.6, -8.2, -8.6, -8.9], "ωB97M-V": [-6.6, -7.5, -8.0, -8.4], "spread": [1.7, 1.3, 1.1, 1.0]}}, "reactions": [{"equation": "C₁₁H₁₉O₂* + H₂O → Hthd + OH*", "vibrations": "calculated", "over_its_transition_state_from_the_bound_molecule": {"log10_prefactor_per_second_at_250_C": 11.2, "arrhenius_activation_energy_eV_at_250_C": {"r²SCAN+rVV10": 1.13, "rev-vdW-DF2": 1.06, "optB88-vdW": 1.11, "HSE06-D3(BJ)": 1.14, "ωB97M-V": 1.26}, "log10_rate_constant_per_second": {"r²SCAN+rVV10": [-2.2, 0.3, 2.1, 3.3], "rev-vdW-DF2": [-1.4, 1.0, 2.6, 3.8], "optB88-vdW": [-2.1, 0.5, 2.2, 3.4], "HSE06-D3(BJ)": [-2.4, 0.2, 2.0, 3.3], "ωB97M-V": [-3.8, -1.0, 1.0, 2.4], "spread": [2.4, 2.0, 1.6, 1.4]}}, "log10_reverse_rate_constant_per_second": {"r²SCAN+rVV10": [-0.6, 1.7, 3.3, 4.4], "rev-vdW-DF2": [0.3, 2.4, 3.9, 4.9], "optB88-vdW": [-0.1, 2.1, 3.6, 4.7], "HSE06-D3(BJ)": [-0.8, 1.6, 3.2, 4.3], "ωB97M-V": [-1.6, 0.9, 2.6, 3.8], "spread": [1.9, 1.5, 1.3, 1.1]}, "desorption_of_its_by_product": {"log10_prefactor_per_second_at_250_C": 18.2, "arrhenius_activation_energy_eV_at_250_C": {"r²SCAN+rVV10": 0.59, "optB88-vdW": 0.9, "HSE06-D3(BJ)": 0.59, "ωB97M-V": 0.7}, "log10_rate_constant_per_second": {"r²SCAN+rVV10": [11.2, 12.5, "at once", "at once"], "rev-vdW-DF2": ["at once", "at once", "at once", "at once"], "optB88-vdW": [7.5, 9.5, 10.9, 11.9], "HSE06-D3(BJ)": [11.2, 12.5, "at once", "at once"], "ωB97M-V": [9.8, 11.4, 12.5, "at once"]}}, "log10_chance_that_a_colliding_molecule_reacts_before_it_leaves": {"r²SCAN+rVV10": [-12.9, -11.3, -10.1, -9.3], "rev-vdW-DF2": [-13.4, -11.6, -10.4, -9.5], "optB88-vdW": [-13.2, -11.5, -10.3, -9.4], "HSE06-D3(BJ)": [-14.7, -12.7, -11.3, -10.3], "ωB97M-V": [-15.3, -13.2, -11.7, -10.6], "spread": [2.4, 1.9, 1.6, 1.3]}, "log10_rate_per_site_per_second": {"r²SCAN+rVV10": [-8.2, -6.5, -5.4, -4.6], "rev-vdW-DF2": [-8.6, -6.9, -5.7, -4.9], "optB88-vdW": [-8.4, -6.8, -5.6, -4.8], "HSE06-D3(BJ)": [-9.9, -8.0, -6.6, -5.7], "ωB97M-V": [-10.5, -8.4, -7.0, -6.0], "spread": [2.3, 1.9, 1.6, 1.4]}}]}, "notes_on_the_results": {"doubts": ["The layer is crowded, in that its weakest molecule gains up to 0.5 eV less than a lone one in r²SCAN+rVV10. Any one molecule's loss can relieve that, so a fast loss may only thin the layer."]}, "run_times": ["r²SCAN+rVV10 relaxation in our DFT code, with the learned potential PET-MAD choosing the steps, 5 runs (131 to 164 atoms): 37 to 192 s each on 16 vCPUs (AMD EPYC, Intel Xeon).", "r²SCAN+rVV10 single point in our DFT code, with a search for lower electronic states, 10 runs (131 to 164 atoms): 56 to 221 s each on 16 vCPUs (AMD EPYC, Intel Xeon).", "r²SCAN+rVV10 relaxation of a molecule in our DFT code, with the learned potential PET-MAD choosing the steps (3 atoms): 14 s on 8 vCPUs (AMD EPYC).", "r²SCAN+rVV10 single point of a molecule in our DFT code, with a search for lower electronic states (3 atoms): 15 s on 8 vCPUs (AMD EPYC).", "search for the step's paths with the learned potential PET-MAD and D3(BJ) (164 atoms): 5,565 s on 32 vCPUs (AMD EPYC).", "r²SCAN+rVV10 search for saddles and their ends in our DFT code, with the learned potential PET-MAD choosing the steps (164 atoms): 1,410 s on 16 vCPUs (Intel Xeon).", "r²SCAN+rVV10 relaxation of a molecule in our DFT code, with the learned potential PET-MAD choosing the steps (33 atoms): 90 s on 16 vCPUs (Intel Xeon).", "r²SCAN+rVV10 single point of a molecule in our DFT code, with a search for lower electronic states (33 atoms): 74 s on 16 vCPUs (Intel Xeon).", "anneals by molecular dynamics, and relaxations with a learned potential, and not DFT (131 atoms): 29 s on one shared H100.", "rev-vdW-DF2 single point of a molecule in our DFT code, with a search for lower electronic states (3 atoms): 9 s on 8 vCPUs (AMD EPYC).", "optB88-vdW single point of a molecule in our DFT code, with a search for lower electronic states (3 atoms): 16 s on 8 vCPUs (AMD EPYC).", "HSE06-D3(BJ) single point of a molecule in our DFT code, with a search for lower electronic states (3 atoms): 10 s on 8 vCPUs (AMD EPYC).", "ωB97M-V single point of a molecule in our DFT code, with a search for lower electronic states (3 atoms): 44 s on 8 vCPUs (AMD EPYC).", "rev-vdW-DF2 single point of a molecule in our DFT code, with a search for lower electronic states (33 atoms): 52 s on 16 vCPUs (Intel Xeon).", "optB88-vdW single point of a molecule in our DFT code, with a search for lower electronic states (33 atoms): 24 s on 16 vCPUs (AMD EPYC).", "HSE06-D3(BJ) single point of a molecule in our DFT code, with a search for lower electronic states (33 atoms): 90 s on 16 vCPUs (Intel Xeon).", "ωB97M-V single point of a molecule in our DFT code, with a search for lower electronic states (33 atoms): 185 s on 16 vCPUs (Intel Xeon).", "rev-vdW-DF2 single point in our DFT code, with a search for lower electronic states (161 atoms): 60 s on 16 vCPUs (Intel Xeon).", "optB88-vdW single point in our DFT code, with a search for lower electronic states (161 atoms): 99 s on 16 vCPUs (Intel Xeon).", "HSE06-D3(BJ) single point in our DFT code, with a search for lower electronic states (161 atoms): 314 s on 16 vCPUs (Intel Xeon).", "ωB97M-V single point in our DFT code, with a search for lower electronic states (161 atoms): 797 s on 16 vCPUs (AMD EPYC).", "rev-vdW-DF2 single points on 5 structures in our DFT code, with a search for lower electronic states (164 atoms): 869 s on 16 vCPUs (AMD EPYC).", "optB88-vdW single points on 5 structures in our DFT code, with a search for lower electronic states (164 atoms): 231 s on 16 vCPUs (AMD EPYC).", "HSE06-D3(BJ) single points on 5 structures in our DFT code, with a search for lower electronic states (164 atoms): 986 s on 16 vCPUs (AMD EPYC).", "ωB97M-V single points on 5 structures in our DFT code, with a search for lower electronic states (164 atoms): 8,485 s on 16 vCPUs (Intel Xeon).", "r²SCAN+rVV10 force constants by finite differences in our DFT code, 16 runs (33 to 164 atoms): 155 to 2,112 s each on 16 vCPUs (AMD EPYC, Intel Xeon).", "r²SCAN+rVV10 force constants by finite differences in our DFT code (3 atoms): 57 s on 8 vCPUs (AMD EPYC)."]}